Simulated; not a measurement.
{"formula": "Y5AgSe8", "space_group": "F-43m", "property": "lattice thermal conductivity", "of": {"temperature_K": 600}, "method": {"name": "the phonons' Boltzmann equation with three-phonon, four-phonon and isotope scattering, and wave-like tunnelling between branches, on forces from r²SCAN+rVV10", "program": "The DFT code, phono3py 4.13 and FourPhonon 1.3, with our own scripts for the force constants", "known_error": "In our test of r²SCAN near 300 K on 7 crystals with such strongly damped phonons, it was typically a factor of 1.4 from the measured value, and mostly too low."}, "notes": ["The crystal is taken as perfectly ordered, and any mixing of its elements on one kind of site, as in a solid solution, would usually lower the conductivity, and greatly if their masses differ widely.", "The conductivity is a mean over directions, for the perfect lattice as it is at 0 K, whether or not that survives to this temperature.", "The force constants were fitted to the forces in 56 randomly displaced supercells, with Born charges found by perturbation theory with r²SCAN.", "The strongest bonds set the cubic forces' share, which says little of a loosely held atom.", "The carriers' medians are weighted by the heat that each mode carries, and that of the free path needn't be the product of the other two. These medians follow whichever modes still carry the heat, so more scattering can raise them.", "Branches are counted from the lowest at each wavevector.", "The phonons' mesh has 729 wavevectors, and a listed mode's share of the heat is that of all its equivalent wavevectors together. The modes nearest Γ also stand for the longer waves that the mesh misses, so their shares, and those of the lowest frequencies, depend on the mesh. The four-phonon rates are sampled at random, so the lifetime and share of a mode that is scattered mostly that way can be far off.", "Tunnelling between branches is in the conductivity, and is left out of the shares of the heat and of the medians.", "An element's sites are numbered in the order in which the structure lists them.", "Wavevectors q are in the reciprocal axes of the conventional cell.", "The remaining notes are on the crystal's structure and ground state.", "r²SCAN+rVV10 puts Cu's and Ag's filled d levels too high, so such a compound's gap is typically 0.6 to 1.1 eV too narrow, and can close."], "caution": "Some of these results are doubtful; see the notes after them.", "values": {"conductivity_W_per_m_K": 0.88, "isotopically_pure_conductivity_W_per_m_K": 0.88, "conductivity_in_100_nm_grains_W_per_m_K": 0.72, "frequency_below_which_heat_is_carried_in_100_nm_grains_cm-1": {"50%": 31, "90%": 107}, "percent_of_heat_by_the_lowest_three_branches_in_100_nm_grains": 67, "lattice_thermal_diffusivity_mm2_per_s": 0.62, "isochoric_heat_capacity_MJ_per_m3_K": 1.41, "heat_carriers": {"median_free_path_nm": 19, "median_speed_km_per_s": 1.7, "median_lifetime_ps": 8.7, "percent_of_heat_capacity_that_carries_half_the_heat": 0.67}, "frequency_below_which_heat_is_carried_cm-1": {"50%": 25, "90%": 94}, "percent_of_heat_by_frequency_cm-1": {"0 to 20": 33, "20 to 40": 40, "40 to 60": 8, "60 to 80": 4, "80 to 100": 6, "100 to 120": 3, "120 to 140": 1, "over 140": 5}, "percent_of_heat_by_branch": {"1": 24, "2": 34, "3": 16, "4": 2, "5": 4, "6": 2, "7 to 42": 18}, "modes_that_carry_the_most_heat": [{"branch": 3, "at": "q = (1/9, 1/9, 1/9)", "equivalent_wavevectors": 8, "frequency_cm-1": 22, "speed_km_per_s": 4.1, "lifetime_ps": 14, "percent_of_heat": 7.2}, {"branch": 2, "at": "q = (2/9, 2/9, 0)", "equivalent_wavevectors": 12, "frequency_cm-1": 17, "speed_km_per_s": 1.9, "lifetime_ps": 36, "percent_of_heat": 4.9}, {"branch": 2, "at": "q = (2/9, 0, 0)", "equivalent_wavevectors": 6, "frequency_cm-1": 12, "speed_km_per_s": 1.8, "lifetime_ps": 64, "percent_of_heat": 4.7}, {"branch": 1, "at": "q = (2/9, 0, 0)", "equivalent_wavevectors": 6, "frequency_cm-1": 12, "speed_km_per_s": 1.8, "lifetime_ps": 64, "percent_of_heat": 4.7}, {"branch": 1, "at": "q = (1/9, 1/9, 1/9)", "equivalent_wavevectors": 8, "frequency_cm-1": 8, "speed_km_per_s": 1.5, "lifetime_ps": 61, "percent_of_heat": 4.3}, {"branch": 2, "at": "q = (1/9, 1/9, 1/9)", "equivalent_wavevectors": 8, "frequency_cm-1": 8, "speed_km_per_s": 1.5, "lifetime_ps": 61, "percent_of_heat": 4.3}, {"branch": 1, "at": "q = (1/3, 1/9, 1/9)", "equivalent_wavevectors": 24, "frequency_cm-1": 18, "speed_km_per_s": 1.9, "lifetime_ps": 16, "percent_of_heat": 3.7}, {"branch": 2, "at": "q = (1/3, 1/9, 1/9)", "equivalent_wavevectors": 24, "frequency_cm-1": 18, "speed_km_per_s": 1.6, "lifetime_ps": 21, "percent_of_heat": 3.5}], "heat_capacity_weighted_anharmonic_linewidth_percent_of_frequency": 5.4, "cubic_forces_at_classical_thermal_displacements_percent_of_harmonic": 30, "four_phonon_percent_of_heat_carrying_phonons_scattering": 23, "tunnelling_percent_of_conductivity": 26}, "structure": {"cell": {"a": 11.756}, "sites": [["Ag", "4a", 0, 0, 0], ["Y", "4c", 0.25, 0.25, 0.25], ["Y", "16e", 0.6296, 0.6296, 0.6296], ["Se", "16e", 0.3836, 0.3836, 0.3836], ["Se", "16e", 0.8691, 0.8691, 0.8691]], "relaxed_in": "r²SCAN+rVV10", "starting_structure": "a calculated one from the Alexandria database"}, "ground_state": {"method": "r²SCAN+rVV10", "program": "dft", "energy_above_hull_meV_per_atom": 64, "magnetic_order": "none"}, "notes_on_the_results": {"notes": ["The conductivity would be 23% higher without four-phonon scattering, and unchanged in the relaxation-time approximation.", "Our own correction for the longest sound waves, which phono3py's mesh samples poorly, gives 11% of the conductivity.", "The grains' walls are taken to scatter every phonon. The conductivity in grains includes 0.23 W/(m K) of tunnelling, which was calculated again with the walls' scattering added to the modes' widths.", "Tunnelling isn't calculated again for the mean values without four-phonon scattering and with one isotope of each element, but is held at 0.23 W/(m K).", "By the fitted force constants, the lowest optical mode at Γ is 45 cm⁻¹, with 53% of its kinetic energy on Se (31% on Se2 and 22% on Se1) and 47% on Y (47% on Y2); and the lowest mode of the waves that double the cell, at L, is 27 cm⁻¹, moving the atoms mostly across the wavevector, with 53% of its kinetic energy on Se (28% on Se2 and 25% on Se1), 37% on Y (33% on Y2) and 10% on Ag. Under 40 cm⁻¹ the fit can be off by tens of cm⁻¹, and can hide a weak instability. A mode can be low because its atoms are heavy, so these shares needn't show which atom is held most loosely.", "At 600 K its phonons are strongly damped. Heat then also shifts their frequencies, which is left out, and can change the value by a third or more.", "A separate calculation of its harmonic spectrum, by frozen waves, found no imaginary mode at its own wavevectors.", "The remaining notes are on the crystal's structure and ground state.", "Another structure of this formula, one built by analogy in space group I-4, lies 25 meV per atom below the crystal."]}, "run_times": {"this_property": ["Drawing of randomly displaced supercells: 1 s on 4 vCPUs (AMD EPYC).", "r²SCAN+rVV10 single point, 60 runs: from 7 s (42 atoms, 4 k-points) to 51 s (70 atoms, 12 k-points) on 16 vCPUs (AMD EPYC), summing to 20 min.", "r²SCAN DFPT permittivity and Born charges with their ground state (14 atoms, 4×4×4 k-mesh, further k-points of its own for the field's response): 17 s on 16 vCPUs (AMD EPYC).", "phono3py and FourPhonon, phonon Boltzmann transport with three-phonon scattering and randomly sampled four-phonon processes, after a fit of force constants to given forces (14 atoms, 729 three-phonon q-points): 58 s on 16 vCPUs (AMD EPYC).", "Together these used 5.7 vCPU-hours."]}}